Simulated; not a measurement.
{"formula": "NiInS2", "space_group": "Cc", "property": "Bader charges", "method": {"name": "r²SCAN, with Bader's analysis of the density", "program": "our DFT code", "known_error": "In our tests on over 100 crystals, our DFT code's and VASP's mean charges of an element differed by 0.01 e in the median, and by about 0.3 e at most, in perchlorates, where our DFT code's match a calculation with all the electrons."}, "notes": ["A Bader charge is not an oxidation state: in a salt it's usually smaller, and in an alloy it also counts how the atoms share the space.", "Our own script averages the atoms' charges, and gives any maximum of the density on a bond between two like atoms of a non-metal or metalloid to those atoms.", "Electrons between the atoms, as in an electride, count as an atom's unless the density has a maximum there.", "The remaining notes are on the crystal's structure and ground state.", "Without a U, r²SCAN can turn an insulating sulfide or selenide with moments into a metal, as r²SCAN did GaV₄S₈ in our tests, though most such metals had no gap in HSE06 either.", "r²SCAN can give a metal moments that are too large, or that the real one lacks, and can choose the wrong order."], "structure": {"cell": {"a": 7.892, "b": 7.665, "c": 6.664, "beta": 125.18}, "sites": [["Ni", "4a", 0, 0.1134, 0], ["In", "4a", 0.0093, 0.3771, 0.5014], ["S", "4a", 0.1221, 0.1101, 0.7673], ["S", "4a", 0.1542, 0.348, 0.2521]], "relaxed_in": "r²SCAN", "starting_structure": "a calculated one from the Alexandria database"}, "values": {"mean_charges_e": {"Ni": 0.56, "In": 1.24, "S": -0.9}, "mean_basin_volumes_Å3": {"Ni": 13.6, "In": 19.2, "S": 24.8}}, "ground_state": {"method": "r²SCAN", "program": "our DFT code", "energy_above_hull_meV_per_atom": 84, "magnetic_order": "ferromagnetic"}, "notes_on_the_results": {"notes": ["The remaining notes are on the crystal's structure and ground state.", "The crystal's relaxation began in space group I-42d with 8 atoms in the primitive cell, and didn't keep that symmetry."]}, "run_times": {"this_property": ["Our DFT code, r²SCAN single point with Bader charges (16 atoms, 300 k-points, spin-polarised): 2.2 min on 16 vCPUs (AMD EPYC)."]}}